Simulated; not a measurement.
{"formula": "GeVF5", "space_group": "C2/c", "property": "band gap", "method": {"name": "HSE06, without phonons or spin–orbit coupling", "program": "dft", "known_error": "In our tests on 44 magnetic insulators of 3d metals, HSE06 missed the measured gap, mostly an edge of absorption, by 0.7 eV on average, and was usually too wide."}, "notes": ["The least direct gap is taken within one spin.", "HSE06's band edges were sought on its k-mesh, at points where the ground state's bands lie at or near their edges, and where its own levels pointed to a narrower gap. So a place that symmetry doesn't fix is usually taken from those bands, and is only rough.", "Excitations within a partly filled d shell can absorb light far below this gap.", "Coordinates of k are in the reciprocal axes of the conventional cell.", "The remaining notes are on the crystal's structure and ground state.", "r²SCAN+U can choose the wrong magnetic order, or give one to a crystal that really has none."], "caution": "The crystal's structure or ground state is in some doubt; see the notes after the results.", "values": {"band_gap_eV": 3.08, "gap_type": "indirect", "valence_top_at": "near k = (0.67, 0, −0.33)", "conduction_bottom_at": "Γ", "least_direct_gap_eV": 3.15, "least_direct_gap_at": "zone-boundary point k = (0.5, 0.5, 0)", "sizes_of_the_largest_moments_within_atomic_spheres_μB": {"V": 1.52}}, "structure": {"cell": {"a": 7.805, "b": 7.132, "c": 7.359, "beta": 105.58}, "sites": [["Ge", "4e", 0, 0.4525, 0.25], ["V", "4a", 0, 0, 0], ["F", "4e", 0, 0.9135, 0.25], ["F", "8f", 0.0716, 0.2586, 0.1087], ["F", "8f", 0.2417, 0.0687, 0.5486]], "relaxed_in": "r²SCAN+U (U = 1 eV on V)", "starting_structure": "a calculated one from the Alexandria database"}, "ground_state": {"method": "r²SCAN+U", "program": "dft", "energy_above_hull_meV_per_atom": 35, "band_gap_eV": 1.4, "magnetic_order": "ferromagnetic", "kind_of_order_is_decided_in_this_method": false}, "notes_on_the_results": {"notes": ["Both edges belong to the majority spin.", "The remaining notes are on the crystal's structure and ground state.", "The magnetic order is undecided, since the lowest states are too close to rank with confidence.", "The gap depends on the order: in r²SCAN+U and on the same k-points, another state, with opposed spins and no net moment, has a gap that is 0.10 eV wider."]}, "run_times": {"this_property": ["HSE06 single point with band energies (14 atoms, 45 k-points, bands at 9 k-points, spin-polarised): 61 s on 16 vCPUs (AMD EPYC)."]}}